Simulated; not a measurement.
{"formula": "C6H15N3OP2", "space_group": "P-3", "property": "band gap", "method": {"name": "HSE06, without phonons or spin–orbit coupling, but for the values that name the coupling", "program": "dft", "known_error": "In our tests on crystals of molecules or rare-gas atoms, HSE06's gap was 2 to 4.6 eV narrower than our G₀W₀'s and 3.8 narrower than one measured band gap, though 0.3 above one edge of absorption."}, "notes": ["HSE06's band edges were sought on its k-mesh, at points where the ground state's bands lie at or near their edges, and where its own levels pointed to a narrower gap. So a place that symmetry doesn't fix is usually taken from those bands, and is only rough.", "Coordinates of k are in the reciprocal axes of the conventional cell."], "values": {"band_gap_eV": 5.53, "gap_type": "indirect, but nearly direct", "valence_top_at": "near k = (0.38, −0.36, 0.28)", "conduction_bottom_at": "A", "least_direct_gap_eV": 5.55, "least_direct_gap_at": "A", "band_gap_with_spin_orbit_eV": 5.53}, "structure": {"cell": {"a": 7.188, "c": 10.437}, "sites": [["C", "6g", 0.0369, 0.327, 0.1604], ["C", "6g", 0.2068, 0.8022, 0.6528], ["H", "6g", 0.0381, 0.356, 0.0576], ["H", "6g", 0.0489, 0.739, 0.6074], ["H", "6g", 0.0244, 0.3266, 0.6337], ["H", "6g", 0.0897, 0.2099, 0.1749], ["H", "6g", 0.1539, 0.4778, 0.2065], ["P", "2d", "1/3", "2/3", 0.5752], ["P", "2d", "1/3", "2/3", 0.8651], ["O", "2d", "1/3", "2/3", 0.432], ["N", "6g", 0.1801, 0.7546, 0.7905]], "relaxed_in": "r²SCAN+rVV10", "starting_structure": "a measured one from the Crystallography Open Database"}, "ground_state": {"method": "r²SCAN+rVV10", "program": "dft", "energy_above_hull_meV_per_atom": 193, "band_gap_eV": 4.52, "magnetic_order": "none"}, "notes_on_the_results": {"notes": ["Spin–orbit coupling doesn't change the gap in r²SCAN on this structure, and so is taken not to change HSE06's.", "The remaining notes are on the crystal's structure and ground state.", "Its volume ends 7% smaller than in the measured structure from which it began. The calculation leaves out thermal and zero-point expansion."]}, "run_times": {"this_property": ["HSE06 single point with band energies (54 atoms, 18 k-points, bands at 3 k-points): 16 s on 16 vCPUs (AMD EPYC).", "r²SCAN single point (54 atoms, 24 k-points): 9 s on 4 vCPUs (AMD EPYC).", "r²SCAN single point (54 atoms, 81 k-points): 6 s on 16 vCPUs (AMD EPYC).", "r²SCAN single point with band energies, 3 runs (54 atoms, 24 k-points): from 7 s (bands at 26 k-points) to 37 s (bands at 50 k-points) on 16 vCPUs, summing to 51 s.", "r²SCAN+SOC single point with band energies (54 atoms, 24 k-points, with a search for the band edges over many further k-points): 15 s on 16 vCPUs (AMD EPYC).", "Together these used 24 vCPU-minutes.", "Of these, the runs added for a study of the band edges with spin–orbit coupling (methods run: r²SCAN, r²SCAN+SOC) used 20 vCPU-minutes.", "A calculation may also rest on runs that weren't added for it."]}}